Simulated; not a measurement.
{"title": "A matched pair for the selective deposition of Ga₂O₃: GaCl₃, with BuSH as the inhibitor, on TiN(100) and on SiO₂", "precursor": "GaCl₃ [gallium trichloride]", "inhibitor": "BuSH [butanethiol]", "co-reactant": "H₂O [water]", "series": ["Selective deposition: each precursor, after BuSH [butanethiol], on two surfaces. The first is bare TiN(100), and the second is amorphous SiO₂ with 4.1 OH per nm²"], "method": "Plane-wave PAW DFT, on periodic slabs. Learned potentials quenched any glass and proposed the poses and paths, and r²SCAN+rVV10 refined the lowest, so it gives the structures, bond lengths and charges. The other functionals' energies are single points on those structures, with hybrids only where the slab has a gap. A lower pose or path may exist, and only a few sorts of first reaction were searched. On a layer those were up to three sorts at what is left of the surface, and one attack on the inhibitor.", "known_errors": "Such calculations failed our test of whether they predict a measured selectivity. A kinetic rule, which we fixed beforehand, turned their energies into a call of growth on one surface, on the other, or with no selectivity. It was right for 22 of 50 published cases (44%), where always saying “no selectivity” is right for 25. Of the 25 selective cases it got 6 and had 3 backwards, and it called 9 of the other 25 selective. Where all the functionals agreed it was right for 19 of 38. On 24 further cases it got 11, as does that same guess. This tests the slabs, the energies and that rule together, and says nothing of any one energy's accuracy. The simpler comparisons of rates that are given here weren't tested themselves, and neither they nor the methods' agreement should be read as a forecast of whether or where a film grows. Each surface is one small, ideal patch, which is taken to stay as it is. A rate is that of the most reactive site that was found, however scarce, so a face with few such sites can seem as reactive as one with many. Steps, grain boundaries, dirt, later reactions, the precursor's decomposition in the gas and the growth of nuclei are left out, so a ratio of first steps' rates isn't a film's selectivity. This method's transition states missed our check against measurements: r²SCAN+rVV10 put 18 of 19, mostly of small molecules on silicon and metals, lower against the gas than experiments do, and was off by 0.38 eV on average (76% of their mean size, or 3.7 decades in a rate at 250 °C), and rev-vdW-DF2 by 0.30 eV (59%). A second check judged r²SCAN+rVV10's mean errors by pass marks that we fixed beforehand. Its measurements are mostly of small molecules, and its desorptions mostly of weakly bound ones, near 200 K. The 55 free-energy barriers to desorption from metals were 22% off, mostly too high, which passes, but is no better than guessing one value for all (rev-vdW-DF2 was 30% off, mostly too low, and misses). Without Au and Ag r²SCAN+rVV10's error is 32%, which would miss. The 31 on bare oxides and graphite were 18% off, which passes (rev-vdW-DF2 was 29% off, and misses). The 20 prefactors of desorption were 1.5 decades off, mostly too high, which only just passes, but is no better than guessing one value for all. The 16 free-energy barriers to a first reaction on metals were 26% off, mostly too low, which misses (rev-vdW-DF2 was 26% off, mostly too low, and misses). The 14 free-energy barriers to a layer's decomposition on metals were 51% off, mostly too high, which misses, and is no better than guessing one value for all (rev-vdW-DF2 was 50% off, and misses). The worst was four times too high, in a perfect layer that left its fragments no free site, and 3 more layers gave no value. The 10 chances that a precursor reacts at a collision were 4.2 decades off, too high in 8, which misses, and is no better than guessing one value for all (rev-vdW-DF2 was 4.0 decades off, too high in 8, and misses). About half of those references are our estimates from the dose that saturates a face, whereas the calculation is for its best site. The 12 chances that H₂ or CH₄ reacts at a collision with a metal were 1.6 decades off, too high in 12, which passes (rev-vdW-DF2 was 1.0 decades off, too high in 10, and passes). The 43 full layers' densities were 27% off, which misses. On metals the outcome was right for 42 of 43 molecules that react on heating, and 18 of 27 that leave whole, which misses. Another 5 of its slowest cases hadn't ended. No rate was checked for a precursor of Mo, Ru or Hf, on a native oxide, or for any precursor on a layer. The SiO₂ slab isn't in its lowest form. The values here count from the slab as it was prepared, unless they say otherwise.", "definitions": "Energies are electronic ones, in eV, with no zero-point term. A binding energy, a top and a reaction energy count from the surface and the molecule apart, and are negative where they lie lower. A reaction's top is its highest saddle, or what stands in for one, and its products may lie higher still. Its barrier is that top above the whole molecule's bound state, as it's given. No barrier was searched between that state and the gas or a path's start, so the desorption barrier is taken as the binding's size. A reaction's values are those of the site where its path was followed, and its product may lie lower at another. A table of the fastest reaction's rates takes each method's own fastest at each temperature. But on a layer each reaction's way in from the gas was followed too, and gives the top where it's the harder step. A layer's loss counts from the intact layer, with any co-reactant apart. It's that of one of the better-held molecules, so a weaker one may go sooner, and the last ones later. A method that has no value for it is given r²SCAN+rVV10's in the fates. Those and the uptakes are a freshly dosed layer's, before any co-reactant. A star marks what is bound to the surface, and ·H a molecule or ligand that has taken up a hydrogen.", "rates": {"about": "Rates are by transition-state theory, from each named method's energies on r²SCAN+rVV10's structures, with a value for each temperature. The spread is the range of the methods' logarithms. rev-vdW-DF2 and optB88-vdW are close kin, so their agreement shows little. Gases are ideal, with their translation, rigid rotation, symmetry number and spin. Calculated vibrations are r²SCAN+rVV10's harmonic ones, of the whole molecule and of the surface's light atoms that it engages. A small imaginary one counts as real, and any under 50 cm⁻¹ is raised to that. Vibrations from the clean face are r²SCAN+rVV10's harmonic ones for the same sort of state without the inhibitor, so they leave out any entropy that crowding takes. Estimated vibrations come from a rule of ours, which turns a gas's rigid motions into soft vibrations and is fitted to calculated ones, so their prefactors are only typical ones. On 919 calculated states, most of them outside that fit, it misses the free energy's thermal part by 12% on average (about 13-fold in a rate at 280 °C), and by far more with bulky ligands, so it's shifted to match a like calculated state where there is one. Every site is taken to cover 0.2 nm², to match the calculated one, to ignore its neighbours and to trap each molecule that strikes it while it's empty. Desorption follows from that by detailed balance. “At once” marks a constant over kT/h, about 10¹³ s⁻¹, where this theory fails and no spread is given. A reaction's rate is how fast an unreacted site is converted for good, if that were its only reaction. A product can fall back until its by-product leaves, or until a further step uses it up, which is assumed to take a second. Only the time that a site spends unreacted is counted, so a rate can exceed that step's. A layer's group that leaves as a molecule counts as lost only once it's in the gas. An H atom that splits off an arriving molecule on a metal is assumed not to return. The rate includes the wait for a molecule, so it can't exceed the collisions, and methods that all reach that limit may still differ on the barrier. Tunnelling, other conformers and a weakly bound molecule's free gliding are left out, so the spread isn't the whole error. These are single steps on an ideal face, and not rates of growth.", "celsius": [150, 250, 350], "pressures_Pa": {"precursor": 10, "inhibitor": 100, "co-reactant": 100}}, "surfaces": {"TiN(100)": {"is": "bare TiN(100)", "work_function_eV": {"r²SCAN+rVV10": 2.79}}, "SiO₂": {"is": "amorphous SiO₂ with 4.1 OH per nm²", "note": "This is one patch of 1.5 nm² of one glass, whose sites differ from each other and from other patches'. It has strained small rings, and hollows about 5 Å deep.", "slab's_band_edges_from_the_vacuum_eV": {"r²SCAN+rVV10": {"highest_filled": -8.15, "lowest_empty": -1.93}, "HSE06-D3(BJ)": {"highest_filled": -9.09, "lowest_empty": -1.75}}}}, "precursor_on_the_clean_surfaces": {"TiN(100)": {"cell": "1.16 nm², 104 atoms before the gas, 3×3 k-points and 510 eV", "doubts": ["Some of these results are doubtful; see the notes after them."], "whole_molecule": {"held_by": "3 bonds between its Cl and the face's Ti", "shortest_distances_Å": {"its Cl to the face's Ti": 2.44}, "its_most_stretched_bond": "Ga–Cl, by 27%", "bader_charge_of_the_bound_molecule_e": -1.44, "binding_energy_eV": {"r²SCAN+rVV10": -3.41, "rev-vdW-DF2": -3.25, "optB88-vdW": -3.56, "spread": "0.31 eV (9%)"}, "vibrations": "calculated", "desorption": {"log10_prefactor_per_second_at_250_C": 16.2, "log10_rate_constant_per_second": {"r²SCAN+rVV10": [-23.3, -15.7, -10.6], "rev-vdW-DF2": [-21.4, -14.2, -9.3], "optB88-vdW": [-25.0, -17.1, -11.8], "spread": [3.6, 2.9, 2.5]}}}, "fastest_reaction_by_r²SCAN+rVV10_at_250_C": {"equation": "GaCl₃ → GaCl₂* + Cl*", "doubts": ["Some of these results are doubtful; see the notes after them."], "sort": "scission of its Ga–Cl bond", "lengths_at_its_top_Å": {"Ga–Cl, parting": 4.33}, "bader_charge_of_the_gas's_atoms_at_its_end_e": -1.38, "reaction_energy_eV": {"r²SCAN+rVV10": -3.52, "rev-vdW-DF2": -3.26, "optB88-vdW": -3.54, "spread": "0.28 eV (8%)"}, "vibrations": "calculated", "log10_prefactor_per_second_at_250_C": 11.8, "notes_on_the_results": {"doubts": ["By r²SCAN+rVV10 at 250 °C its product mostly falls back, so its rate rests on the assumed further step, and would be higher if that is quicker, as when its parts move apart on the metal or one of them desorbs.", "One of its bonds parts where no saddle was located, so its saddle is that of another stage."]}}, "notes_on_the_results": {"doubts": ["The bound molecule has a bond far longer than in the gas (Ga–Cl, by 27%), so it's only loosely called whole."]}}, "SiO₂": {"cell": "1.45 nm², 101 atoms before the gas, 1×1 k-points and 540 eV", "whole_molecule": {"held_by": "1 bond between its Ga and the face's O and 1 hydrogen bond between its Cl and the face's H", "shortest_distances_Å": {"its Ga to the face's O": 1.99, "its Cl to the face's H": 2.29}, "its_most_stretched_bond": "Ga–Cl, by 4%", "bader_charge_of_the_bound_molecule_e": -0.07, "binding_energy_eV": {"r²SCAN+rVV10": -1.38, "rev-vdW-DF2": -1.14, "optB88-vdW": -1.25, "HSE06-D3(BJ)": -1.35, "ωB97M-V": -1.32, "spread": "0.24 eV (17%)"}, "vibrations": "calculated", "desorption": {"log10_prefactor_per_second_at_250_C": 16.9, "log10_rate_constant_per_second": {"r²SCAN+rVV10": [1.5, 4.5, 6.5], "rev-vdW-DF2": [4.4, 6.8, 8.4], "optB88-vdW": [3.0, 5.7, 7.5], "HSE06-D3(BJ)": [1.8, 4.7, 6.7], "ωB97M-V": [2.2, 5.1, 7.0], "spread": [2.9, 2.3, 1.9]}}}, "fastest_reaction_by_r²SCAN+rVV10_at_250_C": {"equation": "O–H* + GaCl₃ → O–GaCl₂* + HCl", "sort": "exchange of its Cl with the face's O–H", "lengths_at_its_top_Å": {"O–H, parting": 1.38, "H–Cl, forming": 1.42, "Ga–O, forming": 1.86}, "reaction_energy_with_the_by_product_in_the_gas_eV": {"r²SCAN+rVV10": -0.2, "rev-vdW-DF2": -0.03, "optB88-vdW": -0.12, "HSE06-D3(BJ)": -0.16, "ωB97M-V": -0.19, "spread": "0.17 eV (85%)"}, "desorption_barrier_of_the_by_product_eV": {"r²SCAN+rVV10": 0.4, "rev-vdW-DF2": 0.33, "optB88-vdW": 0.37, "HSE06-D3(BJ)": 0.34, "ωB97M-V": 0.3, "spread": "0.10 eV (25%)"}, "vibrations": "calculated", "log10_prefactor_per_second_at_250_C": 11.9}}}, "inhibitor_on_the_clean_surfaces": {"TiN(100)": {"cell": "1.16 nm², 104 atoms before the gas, 3×3 k-points and 510 eV", "whole_molecule": {"held_by": "1 bond between its S and the face's Ti", "shortest_distances_Å": {"its S to the face's Ti": 2.68}, "bader_charge_of_the_bound_molecule_e": -0.04, "binding_energy_eV": {"r²SCAN+rVV10": -1.06, "rev-vdW-DF2": -0.93, "optB88-vdW": -1.07, "spread": "0.14 eV (13%)"}, "vibrations": "calculated", "desorption": {"log10_prefactor_per_second_at_250_C": 17.6, "log10_rate_constant_per_second": {"r²SCAN+rVV10": [6.0, 8.3, 9.8], "rev-vdW-DF2": [7.6, 9.6, 10.8], "optB88-vdW": [5.9, 8.2, 9.7], "spread": [1.7, 1.4, 1.1]}}}, "fastest_reaction_by_r²SCAN+rVV10_at_250_C": {"equation": "BuSH → SBu* + H*, by S–H scission, with the H going to the face's N", "doubts": ["Some of these results are doubtful; see the notes after them."], "sort": "scission of its S–H bond at the face's N", "lengths_at_its_top_Å": {"S–H, parting": 1.55, "H–N, forming": 1.45}, "bader_charge_of_the_gas's_atoms_at_its_end_e": -0.27, "vibrations": "calculated and estimated", "log10_prefactor_per_second_at_250_C": 13.4, "notes_on_the_results": {"doubts": ["By r²SCAN+rVV10 at 250 °C its H could return within a second, so its rate holds only if that H is carried off."]}}, "other_reactions": [{"equation": "BuSH → SBu* + H*, by S–H scission, on the face's metal atoms"}, {"equation": "BuSH → SH* + C₄H₉*"}]}, "SiO₂": {"cell": "1.45 nm², 101 atoms before the gas, 1×1 k-points and 540 eV", "whole_molecule": {"held_by": "2 hydrogen bonds between its S and the face's H", "shortest_distances_Å": {"its S to the face's H": 2.17}, "bader_charge_of_the_bound_molecule_e": 0.09, "binding_energy_eV": {"r²SCAN+rVV10": -0.94, "rev-vdW-DF2": -0.9, "optB88-vdW": -1.14, "HSE06-D3(BJ)": -1.03, "ωB97M-V": -0.94, "spread": "0.24 eV (26%)"}, "vibrations": "calculated", "desorption": {"log10_prefactor_per_second_at_250_C": 17.4, "log10_rate_constant_per_second": {"r²SCAN+rVV10": [7.6, 9.5, 10.8], "rev-vdW-DF2": [8.1, 9.9, 11.1], "optB88-vdW": [5.2, 7.5, 9.1], "HSE06-D3(BJ)": [6.5, 8.6, 10.0], "ωB97M-V": [7.6, 9.5, 10.8], "spread": [2.9, 2.4, 2.0]}}}, "fastest_reaction_by_r²SCAN+rVV10_at_250_C": {"equation": "OH* + BuSH → SBu* + H₂O", "sort": "condensation of its S–H with the face's O–H group", "lengths_at_its_top_Å": {"S–H, parting": 1.68, "Si–O, parting": 1.74, "H–O, forming": 1.16, "Si–S, forming": 2.47}, "desorption_barrier_of_the_by_product_eV": {"r²SCAN+rVV10": 0.2, "rev-vdW-DF2": 0.06, "optB88-vdW": 0.13, "HSE06-D3(BJ)": 0.06, "ωB97M-V": 0.17, "spread": "0.14 eV (70%)"}, "vibrations": "calculated", "log10_prefactor_per_second_at_250_C": 11.9}, "other_reactions": [{"equation": "BuSH → SBu* + H*, by S–H scission, opening one of the face's Si–O bonds", "notes_on_the_results": {"doubts": ["At 250 °C its product mostly falls back.", "A path with a saddle 0.12 eV lower was passed over, for its poorer product or its other stages."]}}]}}, "inhibitor_layers": {"TiN(100)": {"form": "a layer of C₄H₉S from BuSH, held by S–Ti bonds (BuSH → C₄H₉S* + ½ H₂)", "doubts": ["Some of these results are doubtful; see the notes after them."], "molecules_in_the_cell": 10, "molecules_per_nm2": 5.6, "height_Å": 7.6, "bonds_to_the_face": {"S–Ti": {"for_each_molecule": 1.8, "mean_Å": 2.59}}, "share_of_the_face_hidden_from_above": 1.0, "widest_opening_from_above_Å": 0.1, "widest_opening_with_one_missing_Å": 0.3, "energy_of_adding_the_first_eV": {"r²SCAN+rVV10": -1.57, "optB88-vdW": -1.49}, "loss_by_heat": {"equation": "C₄H₉S* → C₄H₉* + S*", "doubts": ["Like thiolates on this face pass their alkyl to a neighbour's S, over far lower tops. No such path was calculated here, so the layer may go sooner than this.", "Some of these results are doubtful; see the notes after them."], "reaction_energy_eV": {"r²SCAN+rVV10": 2.25, "rev-vdW-DF2": 2.47, "optB88-vdW": 2.38, "spread": "0.22 eV (10%)"}, "vibrations": "calculated and estimated", "notes_on_the_results": {"doubts": ["By r²SCAN+rVV10 at 250 °C its product mostly falls back, so its rate of crossing is an upper limit on its decomposing by this path.", "A stretch of its way has no located saddle, and a higher one may lie there.", "In C₄H₉S* → C₄H₉* + S* nothing was followed to the gas. Its products lie where the path ended, which may be far above their lowest places. So the molecule may decompose nearly as fast as it crosses that top.", "The layer is crowded, in that its weakest molecule gains up to 0.6 eV less than a lone one in r²SCAN+rVV10. Any one molecule's loss can relieve that, so a fast loss may only thin the layer."]}}, "loss_by_H₂O": {"equation": "C₄H₉S* + H₂O → BuSH + OH*", "doubts": ["Some of these results are doubtful; see the notes after them."], "reaction_energy_with_the_by_product_in_the_gas_eV": {"r²SCAN+rVV10": 0.36, "rev-vdW-DF2": 0.4, "optB88-vdW": 0.53, "spread": "0.17 eV (47%)"}, "vibrations": "calculated", "log10_rate_per_molecule_per_second": {"r²SCAN+rVV10": [4.9], "rev-vdW-DF2": [4.6, 4.9, 4.6], "optB88-vdW": [3.1, 4.0, 4.5]}, "notes_on_the_results": {"doubts": ["This is of H₂O's binding. The face has rearranged under the bound molecule, in that 1 of its Ti–S bonds parted. The binding includes that, and no barrier to it was searched for.", "The layer is crowded, in that its weakest molecule gains up to 0.6 eV less than a lone one in r²SCAN+rVV10. Any one molecule's loss can relieve that, so a fast loss may only thin the layer."]}}, "notes_on_the_results": {"doubts": ["The program warned of the cell with 8 molecules (density in vacuum).", "The program warned of the cell with 10 molecules (density in vacuum).", "The program warned of the cell with 11 molecules (density in vacuum)."]}}, "SiO₂": {"form": "a layer of C₄H₉S from BuSH, held by S–Si bonds, in place of some of the face's OH (BuSH + OH* → C₄H₉S* + H₂O)", "molecules_in_the_cell": 5, "molecules_per_nm2": 3.4, "height_Å": 3.5, "bonds_to_the_face": {"S–Si": {"for_each_molecule": 1.0, "mean_Å": 2.11}}, "share_of_the_face_hidden_from_above": 0.94, "widest_opening_from_above_Å": 1.6, "widest_opening_with_one_missing_Å": 2.4, "face's_protons_left_in_the_cell": {"O–H": 1}, "energy_of_adding_the_first_eV": {"r²SCAN+rVV10": 0.24, "rev-vdW-DF2": 0.19, "optB88-vdW": 0.06, "HSE06-D3(BJ)": 0.06, "ωB97M-V": 0.2, "spread": "0.18 eV (75%)"}, "notes_on_the_results": {"doubts": ["By r²SCAN+rVV10 this form wouldn't be taken up in 100 s at 100 Pa and then stay for a second, between 100 and 300 °C, so the layer may not form.", "At 200 °C, with the inhibitor at 100 Pa and what it gives off at 0.1 Pa, this layer's free energy is about 1.7 eV a cell above that of the clean face, by r²SCAN+rVV10 and a lone molecule's thermal terms. So it would fill only with more of the inhibitor, or less of that gas."]}}}, "precursor_on_a_full_layer": {"TiN(100)": {"cell": "1.78 nm², with 300 atoms in the slab and its layer, 2×2 k-points and a cutoff of 510 eV", "whole_molecule": {"held_by": "no bond or hydrogen bond, going by distances", "shortest_distances_Å": {"its Ga to an inhibitor's H": 2.23}, "height_of_its_Ga_above_the_undisturbed_layer's_highest_heavy_atom_Å": 2.6, "bader_charge_of_the_bound_molecule_e": -0.03, "binding_energy_eV": {"r²SCAN+rVV10": -0.42, "rev-vdW-DF2": -0.33, "optB88-vdW": -0.47, "spread": "0.14 eV (33%)"}, "vibrations": "estimated", "desorption": {"log10_rate_constant_per_second": {"r²SCAN+rVV10": [12.5, "at once", "at once"], "rev-vdW-DF2": ["at once", "at once", "at once"], "optB88-vdW": [11.9, 12.7, "at once"]}}}, "notes_on_the_results": {"doubts": ["The search met a form of the layer that lies 0.61 eV below the one that it was given, and its energies count from that."]}}, "SiO₂": "It wasn't calculated, since this layer isn't shown to stay at any of these temperatures, by any of the methods."}, "precursor_on_a_layer_with_one_molecule_missing": {"TiN(100)": {"cell": "1.78 nm², with 286 atoms in the slab and its layer, 2×2 k-points and a cutoff of 510 eV", "whole_molecule": {"held_by": "no bond or hydrogen bond, going by distances", "shortest_distances_Å": {"its Ga to an inhibitor's H": 2.35}, "height_of_its_Ga_above_the_undisturbed_layer's_highest_heavy_atom_Å": 1.4, "bader_charge_of_the_bound_molecule_e": -0.02, "binding_energy_eV": {"r²SCAN+rVV10": -0.52, "rev-vdW-DF2": -0.42, "optB88-vdW": -0.6, "spread": "0.18 eV (35%)"}, "vibrations": "estimated", "desorption": {"log10_prefactor_per_second_at_250_C": 16.2, "log10_rate_constant_per_second": {"r²SCAN+rVV10": [11.3, 12.3, 12.9], "rev-vdW-DF2": [12.6, "at once", "at once"], "optB88-vdW": [10.4, 11.6, 12.3], "spread": [2.2, null, null]}}}, "notes_on_the_results": {"doubts": ["The search met a form of the layer that lies 0.19 eV below the one that it was given, and its energies count from that."]}}, "SiO₂": "It wasn't calculated, since this layer isn't shown to stay at any of these temperatures, by any of the methods."}, "comparison": {"about": "These are calculated steps on ideal slabs, and no forecast of whether or where a film grows, even where the methods agree. A rule that we built on such steps called 22 of 50 published cases of selective deposition rightly (44%), where always saying “no selectivity” gets 25. What follows comes from the same states as the rates above. The precursor's uptake is how often an empty site gains it for at least a second. Where the bound molecule stays that long, every collision is assumed to count, less any that a calculated saddle before that state turns back. Otherwise it's the collisions times the chance of its likeliest reaction that leaves its central atom there. It has a range where a product can fall back or carry that atom off, or where the whole molecule, if it ignored its neighbours, would fill most sites but leaves within a second, as the further step that uses that state up takes a second or no time. Where r²SCAN+rVV10 has a by-product leave within that second, its calculated exit is the further step, and gives no range. By our own criterion the inhibitor stays where a lone molecule takes the layer's form within 100 s at 100 Pa, and then can't return to the gas within a second. A form that loses an H to a metal, or an acidic one to a bare metallic nitride's N or a metal's adsorbed O (whose hop to the metal is assumed), stays instead unless it's over 0.2 eV uphill in free energy, with that H adsorbed or gone as H₂ at 0.1 Pa, and always where we lack the H's energy. The layer is then taken to be complete, unless heat removes one of its molecules, or takes one over the top of a scission on a metal (other than a β hydrogen's), within a second, which may only thin it, and the precursor then has no rate. Nor has it where a form that wouldn't last crosses such a top, or loses one of two fragments other than H, sooner than it returns to the gas. Otherwise, where no form stays the surface is taken to be clean, though a few molecules may still break there, and where only another form does, whose layer wasn't calculated, the precursor has no rate. A layer is full by our own cut-off on what a further molecule gains, and a missing molecule's site is as it was before the inhibitor came. Further bonds, cross-links and reactions of a molecule's leftover ligands are left out, and only a few sorts of loss were searched. A form that has given off a by-product is assumed not to return, though on a hydroxylated oxide it might, by taking a neighbouring OH's proton.", "the_inhibitor's_fate": {"TiN(100)": {"note": "These leave out a possible way of decomposing, which wasn't searched.", "r²SCAN+rVV10": ["stays", "stays", "stays"], "rev-vdW-DF2": ["stays", "stays", "stays"], "optB88-vdW": ["stays", "stays", "stays"]}, "SiO₂": {"r²SCAN+rVV10": ["reacts too slowly to stay", "reacts too slowly to stay", "reacts too slowly to stay"], "rev-vdW-DF2": ["reacts too slowly to stay", "reacts too slowly to stay", "reacts too slowly to stay"], "optB88-vdW": ["reacts too slowly to stay", "reacts too slowly to stay", "reacts too slowly to stay"], "HSE06-D3(BJ)": ["reacts too slowly to stay", "reacts too slowly to stay", "reacts too slowly to stay"], "ωB97M-V": ["reacts too slowly to stay", "reacts too slowly to stay", "reacts too slowly to stay"]}}, "log10_of_the_precursor's_uptake_on_TiN(100)_over_that_on_SiO₂": {"without the inhibitor": {"r²SCAN+rVV10": [0.0, 0.1, 0.4], "rev-vdW-DF2": [1.0, 1.5, 2.0], "optB88-vdW": [0.2, 0.6, 1.2], "spread": [1.0, 1.4, 1.6]}}, "at_250_C": {"the inhibitor": "By r²SCAN+rVV10, on TiN(100) the inhibitor stays, and on SiO₂ it reacts too slowly to stay. On TiN(100) the layer's form lasts only if the H that it loses is carried off. On TiN(100) H₂O removes a better-held molecule of the layer in about 10^-5 s (C₄H₉S* + H₂O → BuSH + OH*, +0.4 eV), which may only thin it, as it's crowded. What that leaves can differ from the calculated gap. On TiN(100) the layer may decompose far sooner than calculated, by a scission that wasn't searched.", "without the inhibitor": "By r²SCAN+rVV10, on TiN(100) the precursor binds by 3.4 eV and stays, and is assumed to be taken up at every collision, which is an upper limit, as any barrier on its way in is left out. On TiN(100) its bound state already has a bond far longer than in the gas, and so is partly reacted. On SiO₂ the precursor is taken up by reacting (O–H* + GaCl₃ → O–GaCl₂* + HCl), at about 10^4 s⁻¹. Its calculated uptake is within tenfold on the two by r²SCAN+rVV10 and optB88-vdW, but at least tenfold faster on TiN(100) by rev-vdW-DF2. It's over 1 s⁻¹ on both by all 3 methods."}}, "run_times": {"about": "Measured hours of all the calculations that this pair draws on, most of which other records share. A card is a GPU.", "programs": ["dft", "dft", "PET-MAD-S 1.6.0", "simple-dftd3 1.7"], "r²SCAN+rVV10": {"core_hours": 1918.02}, "rev-vdW-DF2": {"core_hours": 194.17}, "optB88-vdW": {"core_hours": 218.76}, "HSE06-D3(BJ)": {"core_hours": 11.71, "card_hours": 0.09}, "ωB97M-V": {"core_hours": 16.68, "card_hours": 0.16}, "searches, and other runs": {"core_hours": 951.82, "card_hours": 0.23}}}